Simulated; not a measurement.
{"material": "amorphous Ta₀.₉Al₀.₁O₂.₄ on monolayer WSe₂", "family": "amorphous insulators on monolayer channels", "design": {"channel": "WSe2", "host": "Ta", "guest": "Al", "share": 0.1, "nitrogen": 0}, "what": "one periodic stack of amorphous Ta₀.₉Al₀.₁O₂.₄ and monolayer WSe₂, with two interfaces", "formula": "Al3Ta31W12H8O86Se24", "method": "A stack is periodic, with one perfect trigonal prismatic sheet of 12 formula units between the two faces of a film of the insulator. The film was melted and quenched alone by the learned potential PET-MAD, with every mass set to 25 u, and four hydrogens on each face, which extra anions balance (two H₂O in an oxide). Restraints kept it within 21 Å, the anions apart, and each hydrogen on an anion near its face. That potential, with D3's dispersion, laid the sheet on the film and set the stack's height. Then r²SCAN+rVV10 relaxed its atoms for up to about eight steps at Γ, and r²SCAN at one other k-point lined up the sheet and the film's middle by the potentials at their atoms. The insulator's edges are medians over 6 cells of the glass alone, which PET-MAD quenched and r²SCAN relaxed. They are from PBE0 with 1/ε∞ of exact exchange, in one snapshot of PET-MAD's zero-point and 300 K vibrations. The sheet is cut from the 2H crystal, as r²SCAN+rVV10 relaxes that. Its edges are the free sheet's in HSE06, each moved as spin–orbit coupling moves r²SCAN's. The code is our DFT code, but for the crystal, the spin–orbit shifts and the glass's ε∞, which are VASP's.", "check_against_measurements": {"summary": "This method failed its check, against 20 barriers for holes by photoemission on MoS₂ and WS₂ of one or more layers. A change of insulator was 1.31 eV off (root mean square), where 0.5 was allowed and predicting no change gives 1.28. The values were 1.0 eV off, and the worst, one each of TiO₂ and ZnO, 2.5 eV. Three changes of channel on silica were 0.95 eV off, against 0.57. Six conduction edges by internal photoemission were from 0.4 eV too low to 1.4 eV too high. These figures are from before hydrogen was tethered to the anions in the melt. The channel's gap, which the barrier for electrons subtracts, is unchecked, as are the density, the permittivity and the bonds.", "properties": {}}, "caveats": ["The barriers rest on the dipoles of the film's faces, which the potential and the assumed amount of hydrogen set, and the standard errors leave that out. The potential feels no long-range field, and nothing keeps a film unpolarised. So a stack's barriers are for the film's middle, between faces whose own can differ by 2 eV. An insulator that is grown on a sheet may meet it quite differently, and its screening of the sheet's gap isn't included.", "A stack has a gap if r²SCAN gives it over 0.3 eV at its one k-point. The others are averaged in, and the mean is unsound if they are the majority.", "By our own rule, a cell is partly crystallised if its cations' strongest Bragg peak is over half a perfect crystal's. Glassy ones have 0.15 to 0.4 of it, and some lie between.", "The hybrid's gaps of these glasses can miss those of real films by about 2 eV either way. Silica's is 9.9 eV against a measured 8.9 (Afanas'ev and Stesmans, 2000).", "The quick quench leaves defects in some films, such as molecules of water, or silicon with under four anions."], "this_stack": {"electron_barrier_ev": 0.096, "hole_barrier_ev": 3.89, "r2scan_gap_at_one_k_point_ev": 1.522}, "mean_of_all_stacks": {"electron_barrier_ev": 0.254, "hole_barrier_ev": 3.731, "percent_with_a_gap": 100.0}, "partly_crystallised": false, "strongest_bragg_peak_of_the_cations": 0.262, "closest_pair_across_without_hydrogen": {"atoms": "Se–O", "angstrom": 2.98}, "hydrogens_on_no_anion": 0, "oxygens_with_two_or_more_hydrogens": 0, "quench_ps": 14.1, "structure_from_learned_potential": {"lattice_angstrom": [[11.424, 0.0, 0.0], [-5.712, 9.894, 0.0], [0.0, 0.0, 24.835]], "sites_fractional": [["W", 0.1728, 0.654, 0.0659], ["Se", 0.8395, 0.3206, 0.998], ["Se", 0.8388, 0.3213, 0.132], ["W", 0.3389, 0.9875, 0.0654], ["Se", 0.0073, 0.6544, 0.9983], ["Se", 0.0051, 0.6539, 0.1321], ["W", 0.1719, 0.1539, 0.065], ["Se", 0.8391, 0.8206, 0.9986], ["Se", 0.8403, 0.8204, 0.1321], ["W", 0.3387, 0.4874, 0.0659], ["Se", 0.0051, 0.1539, 0.9982], ["Se", 0.0062, 0.1543, 0.1326], ["W", 0.5042, 0.8199, 0.0667], ["Se", 0.1729, 0.4874, 0.9989], ["Se", 0.1718, 0.487, 0.1328], ["W", 0.5057, 0.3208, 0.0647], ["Se", 0.1727, 0.9875, 0.9981], ["Se", 0.1722, 0.9877, 0.1321], ["W", 0.6729, 0.6542, 0.0659], ["Se", 0.339, 0.3217, 0.9981], ["Se", 0.3391, 0.32, 0.1318], ["W", 0.8403, 0.9876, 0.0658], ["Se", 0.5063, 0.655, 0.0], ["Se", 0.5059, 0.6537, 0.133], ["W", 0.6722, 0.1552, 0.065], ["Se", 0.3393, 0.8203, 0.999], ["Se", 0.338, 0.8213, 0.1333], ["W", 0.8392, 0.4875, 0.0647], ["Se", 0.5052, 0.1538, 0.9978], ["Se", 0.506, 0.1553, 0.1317], ["W", 0.0064, 0.8211, 0.065], ["Se", 0.6723, 0.4885, 0.9981], ["Se", 0.6725, 0.4864, 0.1314], ["W", 0.0058, 0.3205, 0.0654], ["Se", 0.6708, 0.9851, 0.0002], ["Se", 0.6728, 0.9892, 0.1322], ["Al", 0.3565, 0.8029, 0.7551], ["Ta", 0.4407, 0.9873, 0.3706], ["Ta", 0.7114, 0.7463, 0.2866], ["O", 0.349, 0.4865, 0.7708], ["O", 0.8826, 0.4579, 0.5388], ["O", 0.0621, 0.4971, 0.3888], ["O", 0.4628, 0.398, 0.3444], ["O", 0.7079, 0.8277, 0.5557], ["O", 0.986, 0.7198, 0.8561], ["O", 0.8328, 0.6218, 0.4419], ["O", 0.5034, 0.9558, 0.741], ["O", 0.6892, 0.3553, 0.8809], ["O", 0.2144, 0.2429, 0.5301], ["O", 0.4074, 0.44, 0.445], ["O", 0.4324, 0.896, 0.2991], ["Ta", 0.5309, 0.729, 0.5053], ["Ta", 0.3679, 0.7127, 0.317], ["O", 0.1403, 0.5132, 0.7855], ["O", 0.0016, 0.8248, 0.5301], ["O", 0.5322, 0.6964, 0.3173], ["O", 0.3535, 0.6744, 0.4858], ["O", 0.4162, 0.337, 0.7019], ["O", 0.1911, 0.6145, 0.8778], ["O", 0.9345, 0.306, 0.6139], ["O", 0.0424, 0.0861, 0.8545], ["Ta", 0.2803, 0.3767, 0.7109], ["Ta", 0.5385, 0.6439, 0.6241], ["Ta", 0.8483, 0.6088, 0.3633], ["O", 0.4513, 0.7544, 0.5903], ["O", 0.323, 0.1808, 0.438], ["O", 0.513, 0.3539, 0.2422], ["O", 0.7824, 0.2242, 0.7327], ["O", 0.2653, 0.977, 0.3647], ["Ta", 0.4939, 0.5513, 0.3828], ["Ta", 0.3104, 0.5577, 0.8362], ["O", 0.4654, 0.3069, 0.6032], ["O", 0.9062, 0.0667, 0.6807], ["O", 0.588, 0.6915, 0.4398], ["Ta", 0.0855, 0.6347, 0.8254], ["O", 0.7413, 0.3909, 0.6303], ["Ta", 0.0517, 0.8416, 0.6031], ["Ta", 0.8213, 0.8834, 0.7026], ["O", 0.7955, 0.9635, 0.7691], ["O", 0.5106, 0.5806, 0.5525], ["Ta", 0.8415, 0.7355, 0.8278], ["O", 0.6471, 0.6166, 0.2384], ["O", 0.9143, 0.4817, 0.8009], ["O", 0.4052, 0.7275, 0.8037], ["O", 0.1127, 0.1989, 0.4106], ["O", 0.8854, 0.7261, 0.294], ["O", 0.1986, 0.2138, 0.7612], ["O", 0.7429, 0.1493, 0.5422], ["O", 0.7527, 0.893, 0.2389], ["Ta", 0.4202, 0.2318, 0.2976], ["O", 0.6168, 0.9863, 0.3787], ["O", 0.0829, 0.3316, 0.7048], ["O", 0.2215, 0.836, 0.5999], ["O", 0.3122, 0.7723, 0.3844], ["O", 0.1608, 0.4346, 0.4706], ["O", 0.6513, 0.7989, 0.6731], ["O", 0.2503, 0.6188, 0.2679], ["Ta", 0.1874, 0.0802, 0.3884], ["Ta", 0.0109, 0.2055, 0.6334], ["Ta", 0.9644, 0.3749, 0.7537], ["O", 0.654, 0.39, 0.7419], ["Al", 0.4298, 0.1432, 0.4798], ["O", 0.328, 0.0832, 0.5362], ["Ta", 0.8732, 0.0595, 0.8322], ["O", 0.2014, 0.7795, 0.7833], ["Ta", 0.228, 0.3199, 0.463], ["O", 0.1712, 0.0278, 0.6253], ["Ta", 0.282, 0.7174, 0.619], ["O", 0.1347, 0.5552, 0.6006], ["O", 0.0465, 0.9317, 0.4283], ["O", 0.2711, 0.0879, 0.8644], ["O", 0.5155, 0.1692, 0.3407], ["Ta", 0.0086, 0.763, 0.4577], ["O", 0.0272, 0.7275, 0.3779], ["O", 0.4509, 0.0269, 0.4435], ["O", 0.2013, 0.2712, 0.6337], ["O", 0.235, 0.1693, 0.3198], ["O", 0.6885, 0.5683, 0.8319], ["O", 0.8655, 0.7801, 0.755], ["Ta", 0.9331, 0.4775, 0.6189], ["O", 0.9695, 0.6596, 0.6225], ["Ta", 0.5945, 0.1402, 0.7388], ["O", 0.8079, 0.8562, 0.8624], ["O", 0.6894, 0.6276, 0.3556], ["O", 0.5983, 0.9167, 0.4949], ["O", 0.9633, 0.4783, 0.694], ["O", 0.819, 0.9193, 0.343], ["O", 0.8517, 0.0306, 0.4567], ["Ta", 0.2098, 0.6094, 0.432], ["Ta", 0.2275, 0.2177, 0.8344], ["Ta", 0.6048, 0.3733, 0.8171], ["O", 0.365, 0.0843, 0.2491], ["O", 0.331, 0.566, 0.3771], ["Ta", 0.2902, 0.182, 0.5853], ["O", 0.8207, 0.4404, 0.3475], ["O", 0.5465, 0.1787, 0.8058], ["O", 0.2249, 0.3672, 0.8649], ["O", 0.9199, 0.8506, 0.6488], ["Ta", 0.7967, 0.039, 0.3838], ["O", 0.1277, 0.6987, 0.4707], ["O", 0.8838, 0.2072, 0.3504], ["O", 0.4322, 0.3316, 0.8301], ["O", 0.9418, 0.0903, 0.5717], ["Ta", 0.7565, 0.2996, 0.5061], ["Ta", 0.7778, 0.003, 0.5267], ["Al", 0.9033, 0.3584, 0.3771], ["O", 0.5877, 0.2811, 0.496], ["O", 0.3772, 0.537, 0.6595], ["O", 0.9454, 0.235, 0.8068], ["O", 0.4602, 0.6015, 0.8823], ["O", 0.5218, 0.1735, 0.6785], ["O", 0.63, 0.5564, 0.6504], ["O", 0.3, 0.7288, 0.6918], ["Ta", 0.5862, 0.3719, 0.6664], ["O", 0.8194, 0.2938, 0.439], ["O", 0.7492, 0.0717, 0.8795], ["H", 0.5606, 0.4546, 0.2413], ["H", 0.9775, 0.7987, 0.2906], ["H", 0.7964, 0.9842, 0.2522], ["H", 0.3721, 0.0038, 0.2538], ["H", 0.7023, 0.2785, 0.8842], ["H", 0.5417, 0.6872, 0.8779], ["H", 0.6984, 0.0098, 0.9083], ["H", 0.3597, 0.0995, 0.8586]]}, "structure_after_r2scan": {"lattice_angstrom": [[11.424, 0.0, 0.0], [-5.712, 9.894, 0.0], [0.0, 0.0, 24.835]], "sites_fractional": [["W", 0.1682, 0.6448, 0.0647], ["Se", 0.8358, 0.3121, 0.9966], ["Se", 0.8346, 0.3123, 0.1314], ["W", 0.3349, 0.9785, 0.0644], ["Se", 0.0026, 0.645, 0.9967], ["Se", 0.0009, 0.6445, 0.1315], ["W", 0.1679, 0.1449, 0.0641], ["Se", 0.8345, 0.811, 0.9973], ["Se", 0.837, 0.8117, 0.1316], ["W", 0.3345, 0.478, 0.065], ["Se", 0.0009, 0.1448, 0.997], ["Se", 0.0018, 0.1451, 0.1319], ["W", 0.4991, 0.8107, 0.0658], ["Se", 0.1688, 0.4783, 0.9975], ["Se", 0.1676, 0.4779, 0.1322], ["W", 0.5012, 0.3119, 0.0639], ["Se", 0.1681, 0.9781, 0.9969], ["Se", 0.1678, 0.9782, 0.1315], ["W", 0.6685, 0.6458, 0.0654], ["Se", 0.3344, 0.3123, 0.9968], ["Se", 0.3346, 0.3107, 0.1316], ["W", 0.8357, 0.9781, 0.0648], ["Se", 0.5018, 0.6462, 0.9991], ["Se", 0.5007, 0.6447, 0.1329], ["W", 0.6679, 0.1469, 0.0639], ["Se", 0.3346, 0.8113, 0.9975], ["Se", 0.3331, 0.812, 0.1327], ["W", 0.8351, 0.4786, 0.0637], ["Se", 0.5004, 0.145, 0.9965], ["Se", 0.5021, 0.1464, 0.1313], ["W", 0.002, 0.8113, 0.064], ["Se", 0.6681, 0.4808, 0.9971], ["Se", 0.6689, 0.4776, 0.131], ["W", 0.0014, 0.3116, 0.0644], ["Se", 0.6661, 0.976, 0.9992], ["Se", 0.6681, 0.9806, 0.1313], ["Al", 0.3511, 0.7972, 0.7548], ["Ta", 0.4505, 0.0028, 0.3706], ["Ta", 0.7173, 0.7553, 0.2845], ["O", 0.3405, 0.4748, 0.7708], ["O", 0.8859, 0.4693, 0.5416], ["O", 0.077, 0.5137, 0.3891], ["O", 0.4682, 0.4092, 0.346], ["O", 0.7277, 0.8412, 0.5494], ["O", 0.9792, 0.7115, 0.8538], ["O", 0.8422, 0.628, 0.44], ["O", 0.496, 0.9532, 0.7427], ["O", 0.6772, 0.3491, 0.8845], ["O", 0.2249, 0.259, 0.5317], ["O", 0.4176, 0.4547, 0.4461], ["O", 0.4407, 0.9103, 0.3], ["Ta", 0.5429, 0.7359, 0.508], ["Ta", 0.3774, 0.7269, 0.3179], ["O", 0.135, 0.5058, 0.7863], ["O", 0.0023, 0.8222, 0.5309], ["O", 0.5401, 0.7062, 0.3178], ["O", 0.3629, 0.6807, 0.4884], ["O", 0.4065, 0.3226, 0.7027], ["O", 0.1923, 0.6114, 0.8779], ["O", 0.929, 0.3072, 0.6146], ["O", 0.0334, 0.079, 0.8594], ["Ta", 0.2681, 0.3593, 0.7138], ["Ta", 0.5271, 0.6301, 0.6288], ["Ta", 0.8591, 0.6221, 0.361], ["O", 0.4549, 0.7504, 0.5925], ["O", 0.3292, 0.1943, 0.4384], ["O", 0.5168, 0.3656, 0.2437], ["O", 0.7763, 0.2153, 0.735], ["O", 0.2735, 0.9893, 0.3676], ["Ta", 0.5046, 0.5648, 0.3831], ["Ta", 0.3078, 0.5519, 0.8372], ["O", 0.4644, 0.3077, 0.6032], ["O", 0.8818, 0.0576, 0.6741], ["O", 0.5994, 0.7036, 0.4413], ["Ta", 0.0822, 0.6281, 0.8267], ["O", 0.7409, 0.3968, 0.6323], ["Ta", 0.0556, 0.842, 0.6031], ["Ta", 0.8165, 0.8787, 0.7008], ["O", 0.8036, 0.9649, 0.767], ["O", 0.5247, 0.5873, 0.5555], ["Ta", 0.8346, 0.7251, 0.8249], ["O", 0.6484, 0.622, 0.2382], ["O", 0.9076, 0.4701, 0.8038], ["O", 0.4003, 0.716, 0.8004], ["O", 0.1201, 0.2112, 0.4119], ["O", 0.8913, 0.7368, 0.2921], ["O", 0.1883, 0.1996, 0.7641], ["O", 0.75, 0.1635, 0.5383], ["O", 0.7522, 0.8977, 0.2365], ["Ta", 0.4239, 0.2417, 0.2971], ["O", 0.6277, 0.002, 0.3776], ["O", 0.0737, 0.3192, 0.7059], ["O", 0.2251, 0.8348, 0.5948], ["O", 0.3263, 0.7884, 0.3865], ["O", 0.1695, 0.4461, 0.4708], ["O", 0.6429, 0.7888, 0.6744], ["O", 0.2525, 0.6317, 0.2717], ["Ta", 0.192, 0.091, 0.3892], ["Ta", 0.0027, 0.2037, 0.6335], ["Ta", 0.9575, 0.3653, 0.7573], ["O", 0.6429, 0.3691, 0.7437], ["Al", 0.4371, 0.1573, 0.4797], ["O", 0.3288, 0.0907, 0.5343], ["Ta", 0.8659, 0.0491, 0.8339], ["O", 0.1964, 0.7714, 0.7837], ["Ta", 0.2385, 0.3325, 0.4638], ["O", 0.1787, 0.0248, 0.6256], ["Ta", 0.2825, 0.7164, 0.6174], ["O", 0.1334, 0.5532, 0.6015], ["O", 0.053, 0.9433, 0.4308], ["O", 0.26, 0.0755, 0.8662], ["O", 0.5234, 0.1833, 0.3406], ["Ta", 0.0162, 0.7719, 0.4569], ["O", 0.037, 0.7433, 0.3772], ["O", 0.4665, 0.0464, 0.4433], ["O", 0.1912, 0.2574, 0.6357], ["O", 0.2395, 0.1801, 0.321], ["O", 0.6806, 0.5583, 0.8271], ["O", 0.8593, 0.7724, 0.7522], ["Ta", 0.9333, 0.4804, 0.6221], ["O", 0.9795, 0.6659, 0.6293], ["Ta", 0.5894, 0.138, 0.7403], ["O", 0.8009, 0.8462, 0.8589], ["O", 0.6994, 0.6407, 0.355], ["O", 0.5983, 0.9224, 0.4985], ["O", 0.96, 0.4709, 0.6965], ["O", 0.8281, 0.9331, 0.3397], ["O", 0.8562, 0.0433, 0.4529], ["Ta", 0.2235, 0.6241, 0.4334], ["Ta", 0.2178, 0.2072, 0.8379], ["Ta", 0.594, 0.3608, 0.8205], ["O", 0.3665, 0.0917, 0.2509], ["O", 0.3434, 0.5824, 0.3785], ["Ta", 0.2897, 0.1838, 0.5857], ["O", 0.8355, 0.4558, 0.3448], ["O", 0.5381, 0.1688, 0.8084], ["O", 0.2193, 0.3614, 0.8652], ["O", 0.9225, 0.856, 0.6473], ["Ta", 0.8076, 0.0546, 0.3799], ["O", 0.1399, 0.7131, 0.4706], ["O", 0.8971, 0.2255, 0.349], ["O", 0.4225, 0.3221, 0.8336], ["O", 0.9491, 0.1033, 0.5677], ["Ta", 0.7633, 0.3157, 0.5051], ["Ta", 0.7848, 0.0156, 0.5228], ["Al", 0.9177, 0.3762, 0.3763], ["O", 0.5934, 0.2964, 0.4966], ["O", 0.3623, 0.5211, 0.6604], ["O", 0.9432, 0.2276, 0.8085], ["O", 0.4598, 0.5956, 0.8809], ["O", 0.5209, 0.1661, 0.6763], ["O", 0.621, 0.5478, 0.6573], ["O", 0.2966, 0.7311, 0.6901], ["Ta", 0.5796, 0.3614, 0.6684], ["O", 0.8316, 0.3176, 0.4382], ["O", 0.7322, 0.0548, 0.8763], ["H", 0.5653, 0.4674, 0.2398], ["H", 0.9812, 0.801, 0.2801], ["H", 0.7945, 0.9921, 0.2455], ["H", 0.3732, 0.0106, 0.252], ["H", 0.7018, 0.2811, 0.8916], ["H", 0.5443, 0.6797, 0.8795], ["H", 0.6933, 0.0115, 0.9107], ["H", 0.3498, 0.088, 0.865]]}, "definitions": "The barrier for holes is the channel's valence edge less the insulator's, and that for electrons is the insulator's conduction edge less the channel's. By our own rule, the glass's valence edge passes over one filled level for every 20 anions, which in oxides usually puts it 0.2 to 0.7 eV under the highest, and with nitrogen can put it further. Its conduction edge passes over up to as many empty levels that are spread over fewer than ten atoms.", "run_times": ["r²SCAN and HSE06 on the channel in our DFT code, 2 runs (3 to 12 atoms): 24 to 45 s each on 16 vCPUs (AMD EPYC, Intel Xeon).", "melt, quench and vibrations of the glass with PET-MAD, 6 runs (102 atoms): 797 to 1,451 s each on 4 vCPUs (AMD EPYC, Intel Xeon).", "r²SCAN relaxation of the glass in our DFT code, 6 runs (102 atoms): 92 to 294 s each on 16 vCPUs (AMD EPYC).", "levels of the glass in our DFT code, once with HSE06 and twice with dielectric-dependent PBE0, 6 runs (102 atoms): 207 to 438 s each on 16 vCPUs (AMD EPYC, Intel Xeon).", "melt and quench of the film with PET-MAD, 16 runs (128 atoms): 969 to 3,145 s each on 4 vCPUs (AMD EPYC, Intel Xeon).", "relaxation of the sheet on the film with PET-MAD and D3, 16 runs (164 atoms): 273 to 1,157 s each on 4 vCPUs (AMD EPYC, Intel Xeon).", "r²SCAN+rVV10 relaxation of the stack in our DFT code, 16 runs (164 atoms): 77 to 345 s each on 16 vCPUs (AMD EPYC, Intel Xeon)."]}